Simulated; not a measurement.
{"formula": "Na5Nd4Ge4O16F", "space_group": "I-4", "property": "large polarons", "method": {"name": "r²SCAN, by Fröhlich's model and Feynman's solution of it, from the band masses, the Born charges and the vibrations at Γ", "program": "our DFT code", "known_error": "In our tests on six simple semiconductors and halides, the electrons' coupling lay within 20% of the value that follows from measurements in five (listed by Devreese, arXiv:cond-mat/0004497) and was half of it in CuCl (whose measured phonon we took from memory), and holes, edges of d or f bands and compounds of Pb, Bi or Po weren't tested; none of those tests used our PAW files with 4f in the core."}, "notes": ["With 4f held in the core, the band edges are those of the other electrons, and the real crystal may have a 4f level between them.", "Masses are in electron masses, at the polar phonons' energy from each band edge, and α is the Fröhlich coupling. The model leaves out short-range forces, which can trap a carrier whatever its α.", "The remaining notes are on the crystal's structure and ground state.", "Nd is calculated as trivalent, with its 4f electrons held in the core, so their moment and levels are left out. Its PAW file is pslibrary's, regenerated with an added f projector that was set by agreement with VASP.", "The gap in r²SCAN is usually too narrow, but the 4f levels that are left out, above all Pr's and Tb's, can really lie inside a wide gap, and make the real one narrower still."], "caution": "Some of these results are doubtful; see the notes after them.", "structure": {"cell": {"a": 12.043, "c": 5.692}, "sites": [["Na", "2a", 0, 0, 0], ["Na", "8g", 0.0873, 0.3953, 0.4749], ["Nd", "8g", 0.1156, 0.8182, 0.4741], ["Ge", "8g", 0.1026, 0.2479, 0.9894], ["O", "8g", 0.0345, 0.2167, 0.7249], ["O", "8g", 0.0463, 0.1731, 0.2234], ["O", "8g", 0.1071, 0.3912, 0.0412], ["O", "8g", 0.2044, 0.7603, 0.078], ["F", "2b", 0, 0, 0.5]], "relaxed_in": "r²SCAN", "starting_structure": "a calculated one from the Materials Project"}, "values": {"electron_frohlich_coupling": 2.79, "electron_polaron_binding_meV": 144, "electron_polaron_mass_m_e": 0.82, "hole_frohlich_coupling": 13.7, "hole_polaron_binding_meV": null, "hole_polaron_mass_m_e": null, "mean_longitudinal_polar_phonon_meV": 50}, "ground_state": {"method": "r²SCAN", "program": "our DFT code", "energy_above_hull_meV_per_atom": 4, "magnetic_order_without_4f_moments": "none"}, "notes_on_the_results": {"notes": ["ε∞ is 3.19 and ε₀ is 12.9, and 1/ε∞ − 1/ε₀, as a mean over directions, is 0.235. The longitudinal polar modes that screen most lie between 25 and 102 meV. One mean stands for them only roughly.", "Electrons, at Γ: the conductivity mass is 0.47, and α uses ⟨√m⟩² = 0.47. Summed over the polar modes, α is 2.79, and with a mean phonon of 50 meV the length √(ħ/2mω) is 12.8 Å. The polaron is bound by 144 meV, and its mass is 0.82.", "Holes, at Γ: the conductivity mass is 9.4, and α uses ⟨√m⟩² = 12. Summed over the polar modes, α is 13.67, and with a mean phonon of 50 meV the length √(ħ/2mω) is 2.6 Å. The polaron is bound by 1140 meV, and its mass is 21000. With the band's anisotropy, the coupling is taken to add to the polaron's mass as α = 18.94 would in a round band. By direction and band, the masses run from about 3.5 to 24 or more, so one mass stands for them only roughly. The polaron's binding and mass count as no value, since so strongly coupled a carrier may well trap itself and hop, which a large polaron's model doesn't describe."]}, "run_times": {"this_property": ["Our DFT code, r²SCAN DFPT Γ-point phonons, permittivity and Born charges with their ground state (30 atoms, 24 k-points, 24-point k-mesh for the field's response in a reduced basis): 31 min on 16 vCPUs (Intel Xeon).", "Our DFT code, r²SCAN single point with band energies (30 atoms, 24 k-points, bands at 49 k-points): 37 s on 16 vCPUs (Intel Xeon).", "Together these used 8.3 vCPU-hours."]}}